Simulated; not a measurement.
{"formula": "Zn2Ge2As3P", "space_group": "C2", "property": "piezoelectric response", "method": {"name": "r²SCAN, from the Berry phases and stresses of strained cells, the Born charges and the vibrations at Γ, at 0 K", "program": "dft", "known_error": "In our tests of r²SCAN on three crystals like wurtzite, d₃₃ was 2 to 20% from the measured one, and a soft crystal's coefficients, or those whose electrons' and atoms' parts largely cancel, can be much further off."}, "notes": ["The coefficients are the independent ones of one domain, in Voigt's notation, with x along a and y in the plane of a and b. e is for a held strain, and d for a free crystal."], "caution": "Some of these results are doubtful; see the notes after them.", "values": {"largest_longitudinal_e_C_per_m2": 0.16, "largest_longitudinal_d_pC_per_N": 1.2, "largest_shear_d_pC_per_N": 2.7, "size_of_hydrostatic_d_pC_per_N": 0.5, "largest_longitudinal_g_mV_m_per_N": 9.9, "largest_thickness_coupling_k2_percent": 0.1, "largest_shear_thickness_coupling_k2_percent": 0.2, "largest_clamped_film_e31f_C_per_m2": 0.16, "largest_harvesting_figure_GPa": 0.2, "e_C_per_m2": {"e14": -0.11, "e16": 0.11, "e21": 0.11, "e22": 0.02, "e23": -0.02, "e25": -0.07, "e34": -0.08, "e36": -0.04}, "d_pC_per_N": {"d14": -1.9, "d16": 1.8, "d21": 0.7, "d22": 0.0, "d23": -0.2, "d25": -1.4, "d34": -1.4, "d36": -0.6}, "elastic_constants_GPa": {"C11": 134, "C12": 51.8, "C13": 34.0, "C22": 117, "C23": 51.8, "C33": 134, "C44": 59.0, "C55": 41.6, "C66": 60.6, "C15": -13.9, "C25": 0.7, "C35": 13.4, "C46": 0.4}}, "structure": {"cell": {"a": 12.392, "b": 5.625, "c": 5.605, "beta": 116.63}, "sites": [["Zn", "4c", 0.1208, 0, 0.8613], ["Ge", "4c", 0.1236, 0.4862, 0.3787], ["As", "2a", 0, 0.7393, 0], ["As", "4c", 0.2499, 0.2405, 0.2488], ["P", "2b", 0, 0.2484, 0.5]], "relaxed_in": "r²SCAN", "starting_structure": "a calculated one from the Open Quantum Materials Database"}, "ground_state": {"method": "r²SCAN", "program": "dft", "energy_above_hull_meV_per_atom": 3, "magnetic_order": "none"}, "notes_on_the_results": {"notes": ["The longitudinal e is largest in size along (x, y, z) = (−0.75, 0.60, 0.28), at +0.16 C/m². Of that, +0.74 comes from the electrons with the atoms held, and −0.58 from the atoms' shifts.", "A plate's most nearly longitudinal thickness vibration has a coupling k² of up to 0.1%, with the plate's normal along (x, y, z) = (−0.75, 0.60, 0.28). Along it, the static permittivity with the cell held is 14.2, and the stiffness against stretching is 153 GPa. A shear thickness vibration's k² is up to 0.2%, with the normal along (x, y, z) = (−0.94, 0.00, 0.33).", "In a film that its substrate holds in the plane, the transverse coefficient e₃₁,f, which is the charge on its faces for a stretch in the plane, is up to 0.16 C/m² in size, with the film's normal along (x, y, z) = (0.89, 0.05, 0.46). The harvesting figure e₃₁,f²/ε is up to 0.2 GPa, with the normal along (x, y, z) = (0.88, 0.06, 0.46), where the film's relative permittivity is 14.4.", "In size, the largest longitudinal d is 1.2 pC/N, along (x, y, z) = (−0.76, 0.58, 0.30). The largest voltage coefficient g of a plate with electrodes on its faces, which is d over the free crystal's permittivity, both along its normal, is 9.9 mV m/N, along (x, y, z) = (−0.76, 0.58, 0.31). The largest shear coefficient of any cut is 2.7 pC/N in size, with the field along (x, y, z) = (0.90, 0.00, 0.44), and the shear in the plane normal to the field. The hydrostatic coefficient, which is the polarisation that an equal pressure on all sides gives, is 0.5 pC/N in size. For a field along the polar axis, in whichever sense gives the larger result, the least of the three principal strain coefficients is −0.5 pC/N. That is no further from zero than its error of 0.8 pC/N, so its sign isn't settled.", "The electrons' and the atoms' parts largely cancel, so e and the figures that follow from it are rough.", "The remaining notes are on the crystal's structure and ground state.", "At its size, the gap in r²SCAN is typically 20 to 40% too narrow, by our tests, and can be under half the real one."]}, "run_times": {"this_property": ["r²SCAN DFPT Γ-point phonons, permittivity and Born charges with their ground state (8 atoms, 128 k-points, 1,920-point k-mesh for the field's response in a reduced basis): 16 min on 16 vCPUs (AMD EPYC).", "r²SCAN single point with Berry-phase polarisation, 9 runs (8 atoms, 8×8×8 k-mesh): 22 to 80 s each on 16 vCPUs, summing to 7.7 min.", "Together these used 6.2 vCPU-hours."]}}